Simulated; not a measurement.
{"formula": "CsRb3K4Br8", "space_group": "R-3m", "property": "Bader charges", "method": {"name": "r²SCAN+rVV10, with Bader's analysis of the density", "program": "our DFT code", "known_error": "In our tests on over 100 crystals, our DFT code's and VASP's mean charges of an element differed by 0.01 e in the median, and by about 0.3 e at most, in perchlorates, where our DFT code's match a calculation with all the electrons."}, "notes": ["A Bader charge is not an oxidation state: in a salt it's usually smaller, and in an alloy it also counts how the atoms share the space.", "Our own script averages the atoms' charges, and gives any maximum of the density on a bond between two like atoms of a non-metal or metalloid to those atoms.", "The remaining notes are on the crystal's structure and ground state.", "The gap of a halide in r²SCAN+rVV10 is typically 25 to 35% too narrow, by our tests."], "values": {"mean_charges_e": {"Cs": 0.82, "Rb": 0.84, "K": 0.84, "Br": -0.84}, "mean_basin_volumes_Å3": {"Cs": 38.9, "Rb": 29.8, "K": 22.4, "Br": 48.5}}, "structure": {"cell": {"a": 9.514, "c": 23.474}, "sites": [["Cs", "3a", 0, 0, 0], ["Rb", "9e", 0.5, 0, 0], ["K", "3b", 0, 0, 0.5], ["K", "9d", 0.5, 0, 0.5], ["Br", "6c", 0, 0, 0.2458], ["Br", "18h", 0.1631, 0.8369, 0.5772]], "relaxed_in": "r²SCAN+rVV10", "starting_structure": "a calculated one from the Alexandria database"}, "ground_state": {"method": "r²SCAN+rVV10", "program": "our DFT code", "energy_above_hull_meV_per_atom": 14, "magnetic_order": "none"}, "run_times": {"this_property": ["Our DFT code, r²SCAN+rVV10 single point with Bader charges (16 atoms, 4×4×4 k-mesh): 51 s on 4 vCPUs (Intel Xeon)."]}}